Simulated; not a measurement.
{"formula": "SiC", "space_group": "F-43m", "property": "the electronic permittivity and Born charges in a chosen functional, on the same structure", "method": {"name": "the electrons' response, starting from the crystal as relaxed in r²SCAN", "program": "our DFT code", "settings": {"functional": "pbesol"}, "run_in": "PBEsol", "as_run": ["Our DFT code calculated the response to a field by perturbation theory in PBEsol, on the structure from r²SCAN."], "by_quantity": ["birefringence: PBEsol, on the structure from r²SCAN, of the electrons alone, at long wavelengths; in size", "electronic permittivity: PBEsol, on the structure from r²SCAN", "refractive index: PBEsol, on the structure from r²SCAN, of the electrons alone, at long wavelengths"], "in_general": "Perturbation theory in the chosen functional, with no U, gives the electrons' response to a uniform field, with local fields and exchange and correlation. The structure and magnetic order stay the ground state's, so a difference between functionals is the electrons' alone. Against about 20 crystals' measurements, the mean permittivity in PBEsol was typically 10% high, in r²SCAN 4% high and in HSE06 2% off, more at narrow gaps. Our DFT code, or in a repeat VASP, gives the permittivity and the Born charges, and our own scripts impose the crystal's symmetry and the charges' sum rule, and take square roots for the indices."}, "notes": ["Our DFT code calculated the response to a field by perturbation theory in PBEsol, on the structure from r²SCAN."], "structure": {"cell": {"a": 4.356}, "sites": [["Si", "4a", 0, 0, 0], ["C", "4c", 0.25, 0.25, 0.25]], "relaxed_in": "r²SCAN", "starting_structure": "a measured one from the Crystallography Open Database"}, "values": {"electronic_permittivity_in_PBEsol": 7.06, "refractive_index_in_PBEsol": 2.656, "birefringence_in_PBEsol": 0}, "notes_on_the_results": {"notes": ["Electronic permittivity ε∞, with the ions held: 7.06. Well below the gap and above the vibrations, the mean gives a refractive index of 2.656.", "Born charges in e, as means over directions: Si +2.72, C −2.72."]}, "run_times": {"this_calculation": ["Our DFT code, PBEsol single point (2 atoms, 432 k-points): 1 s on 4 vCPUs (Intel Xeon).", "Our DFT code, PBEsol DFPT permittivity and Born charges with their ground state (2 atoms, 432 k-points, 576-point k-mesh for the field's response in a reduced basis): 4 s on 4 vCPUs (Intel Xeon).", "Together these used 20 vCPU-seconds."]}}